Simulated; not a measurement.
{"formula": "BrF", "space_group": "P2_12_12_1", "property": "spin–orbit splittings at the band edges", "method": {"name": "r²SCAN with spin–orbit coupling", "program": "dft", "known_error": "In our tests on 11 semiconductors with no atom heavier than tellurium, r²SCAN's split-off energies were typically 5% under the measured ones (in Carrier and Wei, arXiv:cond-mat/0403409), while its gaps are usually too narrow, and its spin splittings have had only one test against measurement (Sakano et al., arXiv:1205.3005)."}, "notes": ["The bands, and so the gap, were made self-consistent with spin–orbit coupling, with no atom moved.", "Coordinates of k are in the reciprocal axes of the conventional cell.", "The remaining notes are on the crystal's structure and ground state.", "The gap of a halide in r²SCAN+rVV10 is typically 25 to 35% too narrow, by our tests."], "structure": {"cell": {"a": 6.696, "b": 7.721, "c": 6.78}, "sites": [["Br", "4a", 0.0889, 0.0643, 0.1855], ["Br", "4a", 0.1499, 0.7437, 0.7698], ["F", "4a", 0.0361, 0.377, 0.8617], ["F", "4a", 0.1526, 0.3925, 0.4262]], "relaxed_in": "r²SCAN+rVV10", "starting_structure": "a calculated one from the Alexandria database"}, "values": {"r²SCAN_gap_without_the_coupling_eV": 2.37, "r²SCAN_gap_with_the_coupling_eV": 2.33, "valence_top_at": "near k = (0, 0.33, 0)", "conduction_bottom_at": "near k = (0.15, 0, 0)", "valence_spin_splitting_meV": 29, "valence_spin_splitting_coefficient_α_eV_Å": 0.24, "conduction_spin_splitting_meV": 30}, "ground_state": {"method": "r²SCAN+rVV10", "program": "dft", "energy_above_hull_meV_per_atom": 36, "magnetic_order": "none"}, "notes_on_the_results": {"notes": ["Without the coupling, neither edge is a threefold level that lies clear of the other bands, so no split-off energy is given.", "Spins at the valence edge: the band's two branches lie 29 meV apart. The edge lies 0.136 Å⁻¹ from the zone-boundary point k = (0, 0.5, 0), where time reversal makes them meet, and 15 meV higher than the band there. Near that point they part by 2αk, with a linear coefficient α of 0.24 eV Å along [0 1 0] and next to nothing across it. The spins keep mostly to one axis, along [0 1 0]. Their component along it makes up 100% of their squared length, with each direction of k weighted by its splitting squared. Rashba's pattern makes up 0% of the spins' squared length, with the same weights.", "Spins at the conduction edge: the band's two branches lie 30 meV apart. The edge lies 0.137 Å⁻¹ from Γ, where time reversal makes them meet, and 32 meV lower than the band there. That is more than the splitting, so the edge has been moved by something else, and no linear coefficient describes it. Close to Γ the band's branches part by 2αk, with α of 0.19 eV Å along [1 0 0], 0.05 along [0 0 1], and next to nothing at right angles to both, which doesn't count as the edge's."]}, "run_times": {"this_property": ["r²SCAN single point, 2 runs (16 atoms): 7 s (36 k-points) and 26 s (120 k-points) on 4 vCPUs.", "r²SCAN single point with band energies (16 atoms, 36 k-points, bands at 67 k-points): 9 s on 16 vCPUs (AMD EPYC).", "r²SCAN single point with band energies, 2 runs (16 atoms, 36 k-points): 14 s (bands at 8 k-points) and 23 s (bands at 24 k-points) on 4 vCPUs (Intel Xeon).", "r²SCAN+SOC single point with band energies (16 atoms, 36 k-points, with a search for the band edges over many further k-points): 41 s on 16 vCPUs (AMD EPYC).", "Together these used 18 vCPU-minutes."]}}